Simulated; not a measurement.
{"formula": "BaSr2MgSi2O8", "space_group": "P-3m1", "property": "point defect", "of": {"defect": "Co on Mg's site"}, "method": {"name": "HSE06 supercell at one k-point, with the atoms held where r²SCAN left them after a search in PBEsol, and corrected for its size", "program": "VASP 6.6.1, with our DFT code for the band gap and the permittivities, and pydefect 0.10.1 for the correction", "known_error": "Twelve levels of V to Ni in five semiconductors, none an oxide or halide, lay 0.2 eV too near the valence band on average and up to 0.75."}, "notes": ["Charges from +3 to −1 were calculated, in a supercell of 84 atoms whose images lie 9.5 Å apart. There, at one mean-value k-point, away from Γ, VASP relaxed 27 defect structures with PBEsol, and then, with r²SCAN, the best at each charge that the defect held. A relaxation stops, often at its first step in the second functional, once it is predicted to gain under 4 meV more in the first or 8 meV in the second, and that gain is counted. One that runs out of steps may have up to 50 meV left. The size correction (after Kumagai and Oba) uses a static permittivity of 9.8 to 18.4 by axis.", "VASP then ran HSE06 on four of the defect's structures and on the perfect cell, with the atoms held. Those are the states that were stable in r²SCAN or might become so, with any other spin that lay lowest in PBEsol but that neither of the two could hold, and the hybrid hasn't tested any other charge. The valence-band top is the perfect cell's highest level, moved by r²SCAN's step from its k-point to the true top, and the gap of 6.7 eV is HSE06's by our DFT code.", "Only the nearest neighbours are listed, so longer bonds may be left out.", "The remaining notes are on the crystal's structure and ground state.", "The gap in r²SCAN is typically 20 to 30% too narrow, by our tests."], "caution": "Some of these results are doubtful; see the notes after them.", "values": {"host_band_gap_eV": 6.66, "stable_charges": [1, 0, -1], "further_charges_may_be_stable": true, "transition_levels": [{"charges": "+1/0", "above_valence_band_eV": 1.06, "below_conduction_band_eV": 5.6}, {"charges": "0/-1", "above_valence_band_eV": 4.84, "below_conduction_band_eV": 1.83}]}, "structure": {"cell": {"a": 5.495, "c": 7.02}, "sites": [["Ba", "1a", 0, 0, 0], ["Sr", "2d", "1/3", "2/3", 0.3381], ["Mg", "1b", 0, 0, 0.5], ["Si", "2d", "1/3", "2/3", 0.7706], ["O", "2d", "1/3", "2/3", 0.9988], ["O", "6i", 0.1751, 0.8249, 0.6771]], "relaxed_in": "r²SCAN", "starting_structure": "a calculated one from the Materials Project"}, "ground_state": {"method": "r²SCAN", "program": "our DFT code", "energy_above_hull_meV_per_atom": 0, "magnetic_order": "none"}, "notes_on_the_results": {"notes": ["As the Fermi level rises through the gap, the defect's charge goes from +1 to 0, then −1. (+1/0) lies 1.06 eV above the valence-band top and 5.60 eV below the conduction-band bottom. (0/−1) lies 4.84 eV above the valence-band top and 1.83 eV below the conduction-band bottom.", "Counting from the valence-band top, the study from r²SCAN's energies, in the same gap, has (+1/0) at 1.59 eV; (0/−1) at 4.58 eV.", "At a charge of +1, with four unpaired electrons and 82% of the atoms' spin on one Co, it has 6 O at 1.97 to 2.04 Å, where Mg had 6 O at 2.08 Å. At a charge of 0, with three unpaired electrons and 93% of the atoms' spin on one Co, it has 6 O at 2.10 Å, where Mg had 6 O at 2.08 Å. At a charge of −1, with two unpaired electrons and 95% of the atoms' spin on one Co, it has 6 O at 2.19 Å, where Mg had 6 O at 2.08 Å.", "At a charge of +3 the run of a structure that isn't among the stable ones in r²SCAN didn't finish soundly, and is left out.", "Where Co has a partly filled d or f shell, its levels are less sure, since its structures and spins come from semilocal functionals, and a hybrid too can misplace such a shell. At a charge of +3 a state with two unpaired electrons lay lowest in PBEsol, but had some of its charge in a band. So the one that was kept, with no unpaired electrons, may be an excited state, and that charge more stable than it seems.", "HSE06 often makes so wide a gap too narrow, by a few tenths of an eV or, in the widest, by over 2 eV, so levels may lie further from one edge or both than is given, and one just inside the true gap may be missed."]}, "run_times": {"this_property": ["Our DFT code, r²SCAN single point (14 atoms, 72 k-points): 6 s on 4 vCPUs (AMD EPYC).", "Our DFT code, HSE06 single point (14 atoms, 36 k-points): 16 s on 16 vCPUs (AMD EPYC).", "Our DFT code, r²SCAN single point with band energies (14 atoms, 108 k-points, bands at 4 k-points): 10 s on 4 vCPUs (AMD EPYC).", "Our DFT code, r²SCAN DFPT Γ-point phonons, permittivity and Born charges with their ground state (14 atoms, 72 k-points, further k-points of its own for the field's response): 21 s on 16 vCPUs (AMD EPYC).", "pydefect, finite-size charge corrections, 32 runs: 2 to 4 s each on 4 vCPUs, summing to 85 s.", "Its runs, timed or not, include those on the perfect crystal, and the semilocal search for the defect's structures."]}}